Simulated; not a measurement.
{"formula": "Ba3Sb2O", "space_group": "Cmcm", "property": "relaxed structure and formation energy", "method": {"name": "r²SCAN+rVV10", "program": "dft"}, "notes": ["A learned potential took the relaxation's first steps, and DFT finished it. No distortion of lower symmetry was looked for, except any that an order of spins or orbitals brings, so the crystal may be unstable against one.", "The values with spin–orbit coupling rest on a further run, with no atom moved. All the others leave it out.", "The hull is built from a list of measured and predicted phases of these elements, in the same method. Most of those were relaxed by a learned potential and then loosely by DFT, which in a few left the potential's cell as it was.", "A label such as Ba1 counts that element's sites, in the structure's order.", "The formation energy is relative to bcc Ba, rhombohedral Sb and O₂ molecules.", "With spin–orbit coupling a gap in r²SCAN+rVV10 is usually too narrow, so it needn't be nearer the real one than the gap without."], "caution": "Some of these results are doubtful; see the notes after them.", "values": {"formation_energy_eV_per_atom": -1.727, "energy_above_hull_meV_per_atom": 60, "cohesive_energy_eV_per_atom": 4.25, "band_gap_eV": 0.37, "gap_is_direct": false, "least_direct_gap_eV": 0.74, "density_g_per_cm3": 5.51, "volume_Å3_per_atom": 33.71, "magnetic_order": "none", "formation_energy_with_spin_orbit_eV_per_atom": -1.729, "band_gap_with_spin_orbit_eV": 0.23, "least_direct_gap_with_spin_orbit_eV": 0.6, "dimensions_of_bonding": 3, "is_polar": false, "nearest_neighbours_Å": {"Ba–O": 2.56, "Sb–Sb": 2.86}, "neighbours": {"Ba1": "1 O at 2.56 Å and 2 Sb at 3.62 Å [4 more Sb at 3.93 Å]", "Ba2": "2 O at 2.66 Å (97° apart), 1 Ba at 3.51 Å and 4 Sb (2 at 3.57 and 2 at 3.60 Å)", "Sb": "1 Sb at 2.86 Å and 5 Ba (2 at 3.57, 2 at 3.60 and 1 at 3.62 Å) [2 more Ba at 3.93 Å]", "O": "5 Ba (1 at 2.56 and 4 at 2.66 Å) [OBa₅ square pyramid]"}, "lowest_mixture_of_other_formulas": [{"formula": "Ba4Sb2O", "space_group": "I4mm", "share_of_atoms": 0.467, "formation_energy_eV_per_atom": -1.814, "structure_is_by_analogy": true}, {"formula": "Ba2Sb3", "space_group": "P2_1/c", "share_of_atoms": 0.333, "formation_energy_eV_per_atom": -1.057, "structure_is_from": "the Materials Project"}, {"formula": "BaO", "space_group": "Fm-3m", "share_of_atoms": 0.2, "formation_energy_eV_per_atom": -2.831, "structure_is_from": "the Materials Project"}], "energy_above_that_mixture_meV_per_atom": 38}, "measured": ["Measured on Ba3Sb2O (Pbam): volume 33.35 Å³/atom (293 K, diffraction)."], "structure": {"cell": {"a": 11.327, "b": 9.769, "c": 7.311}, "sites": [["Ba", "4c", 0, 0.1559, 0.25], ["Ba", "8e", 0.345, 0, 0], ["Sb", "8g", 0.1262, 0.816, 0.25], ["O", "4c", 0, 0.4182, 0.25]], "relaxed_in": "r²SCAN+rVV10", "before_relaxation": {"source": "a calculated one from the Alexandria database", "space_group": "Cmcm", "cell": {"a": 11.512, "b": 9.857, "c": 7.448}, "sites": [["Ba", "4c", 0, 0.1547, 0.25], ["Ba", "8e", 0.3443, 0, 0], ["Sb", "8g", 0.1262, 0.8161, 0.25], ["O", "4c", 0, 0.419, 0.25]]}}, "notes_on_the_results": {"notes": ["With a gap as narrow as this crystal's, r²SCAN+rVV10 can put the wrong valley lowest, as it does in Ge.", "The crystal lies 60 meV per atom above another structure of this formula, a measured one (COD 2011977) in space group Pbam. That structure has a formation energy of −1.786 eV per atom and 33.5 Å³ per atom, and is listed with 24 atoms in its primitive cell. On its own mesh of k-points, that structure's gap is 0.7 eV in r²SCAN+rVV10 (a full calculation, which looks between those k-points, may find it up to 1 eV narrower, or closed).", "No moments survive from a start with parallel spins.", "The band gap is indirect, from the zone-boundary point k = (1, 0, 0) to the zone-boundary point k = (0.5, 0.5, 0). The least direct gap lies at a point near k = (0.67, 0, 0). Here k is in the reciprocal axes of the conventional cell.", "In r²SCAN+rVV10, a gap as narrow as this crystal's is often half the real one, or less."], "on_the_method": {"known_error": "On compounds with a large volume per atom in our tests, it missed measured formation enthalpies by 0.06 eV per atom and volumes by 1.7% on average. Its competing phases and elements may have used any of our builds. Put on one zero, their energies agreed within 0.13 meV per atom in nine of ten, but about one magnetic run in fifty ended in another state."}}, "run_times": {"relaxation_and_ground_state": ["The learned potential PET-MAD, first guess at the structure, which DFT may not use (12 atoms): 9 s on 4 vCPUs (AMD EPYC).", "r²SCAN+rVV10 single point, 5 runs (12 atoms): from 12 s (32 k-points, spin-polarised, light settings) to 37 s (96 k-points) on 4 vCPUs (Intel Xeon), summing to 89 s.", "r²SCAN+rVV10 relaxation (12 atoms, 48 k-points, 6 steps): 7 s on 16 vCPUs (AMD EPYC).", "r²SCAN+rVV10 single point with band energies, 2 runs (12 atoms, 72 k-points): 5 s (bands at 35 k-points) and 19 s (bands at 71 k-points) on 16 vCPUs.", "r²SCAN+rVV10+SOC single point with band energies, 2 runs (12 atoms, 32 k-points): 17 s (bands at 12 k-points) and 26 s (with a search for the band edges over many further k-points) on 16 vCPUs (Intel Xeon).", "Together these used 26 vCPU-minutes."]}}